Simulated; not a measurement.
{"formula": "La2BiS", "space_group": "R-3m", "property": "electric field gradients and quadrupole couplings", "method": {"name": "r²SCAN+rVV10", "program": "dft", "known_error": "In our tests on 74 crystals, 83 quadrupole couplings of various elements lay typically 10% from the measured ones, and within 25% four times in five, though small ones can be far off."}, "notes": ["The gradients are for atoms at rest. Vzz is the tensor's principal value of largest size. A coupling is the size of eQVzz/h, for the isotope's tabulated quadrupole moment Q (Stone, IAEA, INDC(NDS)-0833, 2021, and for Bi arXiv:2503.19488). The gradients are calculated with harder PAW data than usual, which can change the gradients at elements other than Bi by about a tenth.", "Spin–orbit coupling is left out, which can move the gradients at and beside Bi. In our tests it moved some heavy elements' by next to nothing, and Bi's in Bi₂Se₃ by over half."], "caution": "Some of these results are doubtful; see the notes after them.", "structure": {"cell": {"a": 4.419, "c": 21.647}, "sites": [["La", "6c", 0, 0, 0.2412], ["Bi", "3a", 0, 0, 0], ["S", "3b", 0, 0, 0.5]], "relaxed_in": "r²SCAN+rVV10", "starting_structure": "a calculated one from the Alexandria database"}, "values": {"sites": {"La": {"Vzz_1e21_V_per_m2": 1.93, "asymmetry": 0.0, "isotope": "139La", "quadrupole_coupling_size_MHz": 9.61, "highest_NQR_line_MHz": 2.06}, "Bi": {"Vzz_1e21_V_per_m2": 3.09, "asymmetry": 0.0, "Vzz_axis": "along c", "isotope": "209Bi", "quadrupole_coupling_size_MHz": 31.5, "highest_NQR_line_MHz": 5.25}, "S": {"Vzz_1e21_V_per_m2": -1.21, "asymmetry": 0.0, "isotope": "33S", "quadrupole_coupling_size_MHz": 2.03, "highest_NQR_line_MHz": 1.02}}}, "ground_state": {"method": "r²SCAN+rVV10", "program": "dft", "energy_above_hull_meV_per_atom": 68, "magnetic_order": "none"}, "notes_on_the_results": {"notes": ["By Löwdin's projections, Bi's p orbital along the axis of Vzz holds 1.27 electrons, and the two across it 1.27 each on average. These counts move charge from anions to cations, so they compare only between sites with like neighbours, and to about 0.03 electron. In our tests an imbalance of under 0.2 electron followed the gradient poorly.", "At La and S, a coarser mesh of k-points may change the gradient by up to a quarter, or by 0.04 × 10²¹ V/m² where it is small."]}, "run_times": {"this_property": ["r²SCAN+rVV10 single point with electric field gradients, 2 runs (4 atoms, 800 eV cutoff): 20 s (4,000 k-points) and 48 s (8,788 k-points) on 16 vCPUs (AMD EPYC).", "r²SCAN+rVV10 single point (4 atoms, 2,048 k-points): 25 s on 4 vCPUs (AMD EPYC).", "Together these used 20 vCPU-minutes."]}}